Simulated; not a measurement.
{"formula": "Sb2O3", "space_group": "Pccn", "property": "Seebeck coefficient against doping and temperature", "of": {"carriers": "electrons"}, "method": {"name": "Boltzmann equation at a constant relaxation time, on r²SCAN's bands with spin–orbit coupling", "program": "The DFT code and BoltzTraP2 26.3.1", "known_error": "In our only tests with gaps over 1 eV in r²SCAN, on three oxides and TiCoSb, whose gaps reach 2.2 eV, it fell short of all 14 measured coefficients, typically by a third. Our checks add no k-points between the lines that a note describes, so a value can occasionally be off by several times what they show, above all where many bands cross near an edge, as in a supercell."}, "notes": ["Each mass is that of one parabolic band with as many electrons and the same conductivity or Seebeck coefficient.", "The values without an axis are for grains of all orientations side by side.", "While one sign of carrier conducts, the coefficient depends on how the relaxation time changes with energy, and not on its length. The second set of values has scattering in proportion to the density of states, which in doped crystals missed measurements by more, nearly always falling short, and sometimes had the wrong sign.", "The highest power factor is sought among the dopings of 10¹⁷ to 10²¹ per cm³ that give the coefficient the carriers' own sign, and leave the Fermi level within 0.5 eV of the gap.", "Doping only moves the Fermi level in the static crystal's bands, which is crude at 10²¹ per cm³. Phonon drag and polarons are left out, and whether the crystal can be so doped or so heated isn't calculated.", "The remaining notes are on the crystal's structure and ground state.", "The gap in r²SCAN is typically 20 to 30% too narrow, by our tests."], "caution": "The crystal's structure or ground state is in some doubt; see the notes after the results.", "values": {"net_doping_per_cm3": [1e+18, 1e+19, 1e+20, 1e+21], "seebeck_coefficient_microvolt_per_K": {"300 K": [-481, -286, -115, -32], "600 K": [-574, -377, -190, -69], "900 K": [-635, -437, -246, -103]}, "seebeck_coefficient_with_scattering_by_density_of_states_microvolt_per_K": {"300 K": [-431, -238, -77, 5], "600 K": [-517, -321, -136, -5], "900 K": [-568, -370, -178, -24]}, "seebeck_coefficient_by_axis_microvolt_per_K": {"a": {"300 K": [-479, -284, -114, -29], "600 K": [-571, -374, -187, -61], "900 K": [-629, -432, -240, -94]}, "b": {"300 K": [-481, -286, -114, -20], "600 K": [-570, -373, -185, -52], "900 K": [-623, -426, -233, -80]}, "c": {"300 K": [-485, -289, -118, -43], "600 K": [-582, -385, -200, -87], "900 K": [-651, -454, -264, -126]}}, "conductivity_over_relaxation_time_1e18_per_ohm_m_s": {"300 K": [0.047, 0.47, 4.5, 33], "600 K": [0.044, 0.44, 4.2, 32], "900 K": [0.04, 0.4, 3.8, 30]}, "conductivity_over_relaxation_time_by_axis_1e18_per_ohm_m_s": {"a": {"300 K": [0.051, 0.51, 4.8, 34], "600 K": [0.047, 0.47, 4.5, 32], "900 K": [0.042, 0.42, 4.0, 29]}, "b": {"300 K": [0.047, 0.47, 4.6, 28], "600 K": [0.044, 0.44, 4.2, 27], "900 K": [0.038, 0.38, 3.7, 25]}, "c": {"300 K": [0.042, 0.42, 4.2, 37], "600 K": [0.041, 0.41, 4.0, 36], "900 K": [0.039, 0.39, 3.9, 35]}}, "fermi_level_above_the_conduction_band_bottom_eV": {"300 K": [-0.08, -0.01, 0.08, 0.33], "600 K": [-0.21, -0.09, 0.05, 0.31], "900 K": [-0.38, -0.2, 0.0, 0.29]}, "conductivity_mass_in_electron_masses": {"300 K": [0.6, 0.6, 0.62, 0.86], "600 K": [0.64, 0.64, 0.67, 0.89], "900 K": [0.71, 0.71, 0.73, 0.95]}, "seebeck_mass_in_electron_masses": {"300 K": [0.91, 0.91, 0.92, 1.1], "600 K": [0.94, 0.94, 0.95, 1.2], "900 K": [1.0, 1.0, 1.0, 1.2]}, "highest_power_factor_over_relaxation_time_1e10_W_per_m_K2_s": {"300 K": 6.1, "600 K": 17, "900 K": 31}, "doping_at_that_power_factor_per_cm3": {"300 K": 7e+19, "600 K": 2e+20, "900 K": 1e+21}, "seebeck_coefficient_at_that_power_factor_microvolt_per_K": {"300 K": -134, "600 K": -135, "900 K": -104}, "gap_of_these_bands_eV": 2.65}, "structure": {"cell": {"a": 5.029, "b": 12.519, "c": 5.438}, "sites": [["Sb", "8e", 0.0465, 0.1274, 0.1786], ["O", "4c", 0.25, 0.25, 0.5247], ["O", "8e", 0.152, 0.0592, 0.8567]], "relaxed_in": "r²SCAN", "starting_structure": "a measured one from the Crystallography Open Database"}, "ground_state": {"method": "r²SCAN", "program": "dft", "energy_above_hull_meV_per_atom": 0, "magnetic_order": "none"}, "notes_on_the_results": {"notes": ["The bands have a gap of 2.65 eV, against a gap of 2.66 eV without spin–orbit coupling.", "The sums count the calculated bands' states within 1.2 eV of the band edges, with BoltzTraP2's limit on the Fermi function's argument (fd._FD_XMAX) set to 60. For the second set, our script finds the mean squared velocity at each energy in bins of 0.005 meV, on up to eight randomly shifted k-meshes.", "BoltzTraP2 interpolated the bands from 450 k-points that symmetry leaves distinct, and misses further points near the edges by about 1 meV. The crystal's lattice planes lie up to 12.5 Å apart, so each k-point near a band edge was put on a line of 16 across the zone, at right angles to those planes. As a check, the sums were repeated with lines of half as many, and with a Fourier series that is smoother from one line to the next, each time with other random shifts. That changes the given tables of Seebeck coefficients and conductivities by 3% or less, with a coefficient's size taken as at least 86 μV/K and at most 500.", "The remaining notes are on the crystal's structure and ground state.", "The crystal's relaxation moved far from the starting structure."]}, "run_times": {"this_property": ["r²SCAN+SOC single point with band energies, 5 runs (20 atoms, 36 k-points): from 28 s (bands at 29 k-points) to 3.5 min (bands at 176 k-points) on 16 vCPUs, summing to 6.9 min.", "BoltzTraP2, band interpolation and Boltzmann transport, 3 runs (20 atoms, 11 bands): from 18 s (244 irreducible k-points) to 21 s (450 irreducible k-points) on 4 vCPUs (AMD EPYC), summing to 59 s.", "Together these used 1.9 vCPU-hours."]}}